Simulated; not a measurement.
{"formula": "AgGa6Al12", "space_group": "R-3", "property": "relaxed structure and formation energy", "method": {"name": "r²SCAN", "program": "dft", "known_error": "On alloys and other crystals with few anions or none in our tests, it missed measured formation enthalpies by 0.05 eV per atom and volumes by 1.5% on average. Its competing phases and elements may have used any of our builds. Put on one zero, their energies agreed within 0.13 meV per atom in nine of ten, but about one magnetic run in fifty ended in another state."}, "notes": ["The hull is built from a list of measured and predicted phases of these elements, in the same method. Most of those were relaxed by a learned potential and then loosely by DFT, which in a few left the potential's cell as it was.", "In our tests the cohesive energies of 22 transition metals missed by 0.4 eV per atom on average, and a compound carries its elements' errors in proportion.", "The states at the Fermi level are averaged over about 0.1 eV.", "A label such as Al1 counts that element's sites, in the structure's order.", "The formation energy is relative to fcc Ag, α-Ga and fcc Al.", "Our list of phases has no other structure of this formula, so none was compared."], "values": {"formation_energy_eV_per_atom": 0.115, "energy_above_hull_meV_per_atom": 119, "cohesive_energy_eV_per_atom": 3.2, "band_gap_eV": 0.0, "states_at_fermi_level_per_eV_per_atom": 0.37, "unenhanced_sommerfeld_coefficient_mJ_per_K2_per_mol_of_atoms": 0.87, "density_g_per_cm3": 4.26, "volume_Å3_per_atom": 17.45, "magnetic_order": "none", "dimensions_of_bonding": 3, "is_polar": false, "nearest_neighbours_Å": {"Ga–Al": 2.64, "Ag–Al": 2.76}, "neighbours": {"Ag": "12 Al (6 at 2.76 and 6 at 2.81 Å) [icosahedron]", "Ga": "7 Al at 2.64 to 3.08 Å and 2 Ga at 2.87 Å", "Al1": "4 Ga at 2.66 to 3.08 Å, 6 Al (5 at 2.75 to 2.86 and 1 at 3.28 Å) and 1 Ag at 2.76 Å", "Al2": "3 Ga (1 at 2.64, 1 at 2.79 and 1 at 2.98 Å), 7 Al (6 at 2.75 to 2.88 and 1 at 3.28 Å) and 1 Ag at 2.81 Å"}, "lowest_mixture_of_other_formulas": [{"formula": "Al", "share_of_atoms": 0.579}, {"formula": "Ga", "share_of_atoms": 0.316}, {"formula": "AgAl", "space_group": "Pmmn", "share_of_atoms": 0.105, "formation_energy_eV_per_atom": -0.043, "structure_is_from": "Alexandria"}], "energy_above_that_mixture_meV_per_atom": 119}, "structure": {"cell": {"a": 11.692, "c": 8.403}, "sites": [["Ag", "3a", 0, 0, 0], ["Ga", "18f", -0.0119, 0.2235, 0.4398], ["Al", "18f", 0.0209, 0.8702, 0.2628], ["Al", "18f", 0.0649, 0.5864, 0.6246]], "relaxed_in": "r²SCAN", "before_relaxation": {"source": "a calculated one from the Alexandria database", "space_group": "R-3", "cell": {"a": 11.697, "c": 8.725}, "sites": [["Ag", "3a", 0, 0, 0], ["Ga", "18f", 0.0004, 0.2372, 0.4429], ["Al", "18f", 0.0198, 0.8697, 0.2654], ["Al", "18f", 0.0634, 0.5746, 0.6294]]}}, "notes_on_the_results": {"notes": ["DFT reaches this structure both by itself and after a learned potential has taken the relaxation's first steps. No distortion of lower symmetry was looked for, except any that an order of spins or orbitals brings, so the crystal may be unstable against one.", "No moments survive from a start with parallel spins."]}, "run_times": {"relaxation_and_ground_state": ["The learned potential PET-MAD, first guess at the structure, which DFT may not use (19 atoms): 20 s on 4 vCPUs (Intel Xeon).", "r²SCAN single point, 3 runs (19 atoms): from 10 s (100 k-points, light settings) to 15 s (28 k-points, spin-polarised) on 4 vCPUs (AMD EPYC), summing to 37 s.", "r²SCAN single point, 2 runs (19 atoms): 8 s (7×7×7 k-mesh) and 9 s (100 k-points, spin-polarised, light settings) on 16 vCPUs (AMD EPYC).", "r²SCAN relaxation, 4 runs (19 atoms): from 7 s (54 k-points, 7 steps) to 24 s (7×7×7 k-mesh, 7 steps) on 16 vCPUs (AMD EPYC), summing to 50 s.", "r²SCAN single point with band energies (19 atoms, 162 k-points, bands at 149 k-points): 16 s on 16 vCPUs (AMD EPYC).", "Together these used 26 vCPU-minutes."]}}